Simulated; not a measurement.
{"formula": "ThNBr", "space_group": "P4/nmm", "property": "point defect", "of": {"defect": "interstitial Th"}, "method": {"name": "DD-RSH-CAM supercell at one k-point, with the atoms held where r²SCAN+rVV10 left them after a search in PBEsol, and corrected for its size", "program": "VASP 6.6.1, with our DFT code for the band gap and the permittivities, and pydefect 0.10.1 for the correction"}, "notes": ["Charges from +4 to −2 were calculated, in a supercell of 48 atoms whose images lie 11.2 Å apart. There, at one mean-value k-point, away from Γ, VASP relaxed 21 defect structures with PBEsol, and then, with r²SCAN+rVV10, the best at each charge that the defect held. A relaxation stops, often at its first step in the second functional, once it is predicted to gain under 4 meV more in the first or 8 meV in the second, and that gain is counted. One that runs out of steps may have up to 50 meV left. The size correction (after Kumagai and Oba) uses a static permittivity of 11 to 25 by axis.", "Each charge's spin was chosen at a k-point that splits degenerate levels, and in PBEsol unless another came close there, so a higher one may be the true one. Only its likeliest places were calculated, so a lower one may have been missed. Only the nearest neighbours are listed, so longer bonds may be left out.", "The remaining notes are on the crystal's structure and ground state.", "The gap in r²SCAN+rVV10 is typically 20 to 30% too narrow, by our tests."], "caution": "Some of these results are doubtful; see the notes after them.", "values": {"host_band_gap_eV": 4.15, "stable_charges": [4, 3, 1, 0, -1, -2], "transition_levels": [{"charges": "+4/+3", "above_valence_band_eV": 1.41, "below_conduction_band_eV": 2.75}, {"charges": "+3/+1", "above_valence_band_eV": 2.37, "below_conduction_band_eV": 1.79}, {"charges": "+1/0", "above_valence_band_eV": 2.82, "below_conduction_band_eV": 1.33}, {"charges": "0/-1", "above_valence_band_eV": 3.37, "below_conduction_band_eV": 0.78}, {"charges": "-1/-2", "above_valence_band_eV": 3.75, "below_conduction_band_eV": 0.41}]}, "structure": {"origin_choice": 2, "cell": {"a": 4.093, "c": 7.585}, "sites": [["Th", "2c", 0.25, 0.25, 0.1514], ["N", "2a", 0.75, 0.25, 0], ["Br", "2c", 0.25, 0.25, 0.6334]], "relaxed_in": "r²SCAN+rVV10", "starting_structure": "a calculated one from the Materials Project"}, "ground_state": {"method": "r²SCAN+rVV10", "program": "our DFT code", "energy_above_hull_meV_per_atom": 0, "magnetic_order": "none"}, "notes_on_the_results": {"notes": ["VASP then ran DD-RSH-CAM on seven of the defect's structures and on the perfect cell, with the atoms held. Those are the states that were stable in r²SCAN or might become so, with any other spin that lay lowest in PBEsol but that neither of the two could hold, and the hybrid hasn't tested any other charge. The valence-band top is the perfect cell's highest level, moved by r²SCAN's step from its k-point to the true top, and the gap of 4.2 eV is DD-RSH-CAM's by our DFT code. These values leave out spin–orbit coupling, which hardly changes the ground state's gap. DD-RSH-CAM's share of exact exchange falls from 100% at short range to 17% at long range, which is the inverse of the crystal's electronic permittivity, and is half way between at 0.4 Å. Where a band edge is made of f levels, DD-RSH-CAM's gap can be far too wide. In our tests of CeO₂ and ThO₂, whose f shells are empty, it is 5.0 and 7.3 eV, where HSE06 gives 3.6 and 6.1.", "As the Fermi level rises through the gap, the defect's charge goes from +4 to +3, then +1, then 0, then −1, then −2. (+4/+3) lies 1.41 eV above the valence-band top and 2.75 eV below the conduction-band bottom. (+3/+1) lies 2.37 eV above the valence-band top and 1.79 eV below the conduction-band bottom. It takes more than one electron at once (negative U), and there the charge +2 lies 0.99 eV higher. (+1/0) lies 2.82 eV above the valence-band top and 1.33 eV below the conduction-band bottom. (0/−1) lies 3.37 eV above the valence-band top and 0.78 eV below the conduction-band bottom. (−1/−2) lies 3.75 eV above the valence-band top and 0.41 eV below the conduction-band bottom.", "Counting from the valence-band top, the study from r²SCAN+rVV10's energies, in HSE06's gap of 3.6 eV, has (+4/+3) at 1.29 eV; (+3/+1) at 2.28 eV; (+1/0) at 2.64 eV; (0/−1) at 2.99 eV; (−1/−2) at 3.40 eV. That puts (+4/+3) 2.34 eV, (+3/+1) 1.35 eV, (+1/0) 0.99 eV, (0/−1) 0.64 eV and (−1/−2) 0.22 eV below HSE06's conduction-band bottom.", "At a charge of +4, it has 1 N at 2.17 Å and 4 Br at 2.74 to 2.82 Å, and 2 Br atoms have moved 0.7 Å away from it. At a charge of +3, with one unpaired electron and 57% of the atoms' spin on one Th, it has 1 N at 2.20 Å and 4 Br at 2.78 to 2.87 Å, and 2 Br atoms have moved 0.8 Å away from it. At a charge of +1, with three unpaired electrons and 61% of the atoms' spin on one Th, it has 6 Br at 2.68 to 3.14 Å, and 2 Br atoms have moved 1.0 Å away from it. At a charge of 0, with two unpaired electrons and 60% of the atoms' spin on one Th, it has 6 Br at 2.70 to 3.16 Å, and 2 Br atoms have moved 1.0 Å away from it. At a charge of −1, with one unpaired electron and 62% of the atoms' spin on one Th, it has 6 Br at 2.73 to 3.17 Å and 2 Th at 3.26 Å, and 2 Br atoms have moved 1.1 Å away from it.", "Where Th has a partly filled d or f shell, its levels are less sure, since its structures and spins come from semilocal functionals, and a hybrid too can misplace such a shell. Much of the conduction-band bottom lies on Th, whose 5f levels r²SCAN+rVV10 misplaces, so the defect's levels are less sure than usual.", "The remaining notes are on the crystal's structure and ground state.", "The crystal's strongest bonds, judged by their lengths, formed layers before its relaxation, and now form a three-dimensional network."], "on_the_method": {"known_error": "This sort of defect wasn't checked systematically, but donors' levels deeper than 0.1 eV were 0.4 eV from measured ones on average, and anion vacancies' 0.2 eV."}}, "run_times": {"this_property": ["Our DFT code, r²SCAN DFPT permittivity and Born charges with their ground state (6 atoms, 64 k-points, further k-points of its own for the field's response): 13 s on 4 vCPUs (AMD EPYC).", "Our DFT code, RPA@r²SCAN dielectric matrix at one q-point with its ground state (6 atoms, 4 k-points, 1,141 empty bands, 150 eV screening cutoff): 7 s on 16 vCPUs (AMD EPYC).", "Our DFT code, DD-RSH-CAM single point (6 atoms, 64 k-points): 17 s on 16 vCPUs (AMD EPYC).", "Our DFT code, DD-RSH-CAM's screened stand-in single point with band energies (6 atoms, 64 k-points, bands at 1 k-point): 21 s on 16 vCPUs (AMD EPYC).", "Our DFT code, r²SCAN single point, 2 runs (6 atoms): 5 s (64 k-points) and 7 s (294 k-points) on 4 vCPUs (AMD EPYC).", "Our DFT code, r²SCAN single point with band energies, 2 runs (6 atoms, 64 k-points): 6 s (bands at 10 k-points) and 8 s (bands at 67 k-points) on 4 vCPUs (AMD EPYC).", "Our DFT code, HSE06 single point with band energies (6 atoms, 64 k-points, bands at 1 k-point): 24 s on 16 vCPUs (AMD EPYC).", "Our DFT code, r²SCAN single point with band energies (6 atoms, 144 k-points, bands at 4 k-points): 8 s on 4 vCPUs (AMD EPYC).", "Our DFT code, r²SCAN DFPT Γ-point phonons, permittivity and Born charges with their ground state (6 atoms, 64 k-points, further k-points of its own for the field's response): 33 s on 4 vCPUs (AMD EPYC).", "pydefect, finite-size charge corrections, 31 runs: 2 to 4 s each on 4 vCPUs, summing to 69 s.", "Its runs, timed or not, include those on the perfect crystal, and the semilocal search for the defect's structures."]}}